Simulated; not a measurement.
{"formula": "Ba2InAsTe5", "space_group": "Cmc2_1", "property": "refractive index and optical absorption", "method": {"name": "r²SCAN with spin–orbit coupling, by independent particles, with the shift that would give HSE06's gap without the coupling, and without excitons, local fields or phonons", "program": "dft", "known_error": "In our tests it missed 15 measured gaps of compounds of Tl, Pb or Bi by 0.4 eV on average, mostly too low, and eight refractive indices were 4% too high."}, "notes": ["Each transition is smeared by 0.1 eV, which limits how well an onset is placed.", "The onsets share the error of HSE06's gap. In our tests on 150 semiconductors to which it gave 1 to 4 eV, HSE06 missed the measured gap by 0.3 eV on average, and was up to about 1 eV too narrow in ionic ones.", "The remaining notes are on the crystal's structure and ground state.", "Without spin–orbit coupling, a narrow gap in r²SCAN+rVV10 of a compound of Sb, Te, Hg or Tl can be too wide as well as too narrow.", "With spin–orbit coupling a gap in r²SCAN+rVV10 is usually too narrow, so it needn't be nearer the real one than the gap without."], "values": {"refractive_index_at_long_wavelengths": 3.22, "electronic_permittivity": 10.4, "refractive_index_at_589_nm": 3.95, "refractive_index_at_589_nm_by_polarisation": {"along a": 4.49, "along b": 3.37, "along c": 3.97}, "birefringence_at_long_wavelengths": 0.597, "birefringence_at_589_nm": 1.125, "abbe_number": null, "onset_of_direct_absorption_at_1_per_μm_eV": 1.47, "onset_above_band_gap_eV": 0.27, "onset_of_direct_absorption_at_10_per_μm_eV": 1.83, "direct_absorption_at_589_nm_per_μm": 19, "efficiency_of_an_ideal_solar_cell_0.5_μm_thick_by_direct_absorption_percent": 25.8}, "structure": {"cell": {"a": 4.503, "b": 20.308, "c": 13.859}, "sites": [["Ba", "4a", 0, 0.1132, 0], ["Ba", "4a", 0, 0.1309, 0.3853], ["In", "4a", 0, 0.433, 0.2405], ["As", "4a", 0, 0.2208, 0.6683], ["Te", "4a", 0, 0.047, 0.6244], ["Te", "4a", 0, 0.281, 0.0369], ["Te", "4a", 0, 0.3039, 0.3184], ["Te", "4a", 0, 0.3503, 0.6906], ["Te", "4a", 0, 0.4969, 0.911]], "relaxed_in": "r²SCAN+rVV10", "starting_structure": "a calculated one from the Alexandria database"}, "ground_state": {"method": "r²SCAN+rVV10", "program": "dft", "energy_above_hull_meV_per_atom": 26, "magnetic_order": "none"}, "notes_on_the_results": {"notes": ["Every transition is moved up by 0.33 eV, which without the coupling would make the least direct gap 1.58 eV, as in HSE06. The coupling narrows r²SCAN's least direct gap by 0.25 eV, to 1.00 eV, which the shift makes 1.33 eV. It narrows r²SCAN's band gap by 0.15 eV, and the same change turns the 1.34 eV in HSE06 into 1.20 eV.", "Some polarisation reaches 1 per μm at 1.44 eV, and at 1.61 eV all of them do, a spread of 0.17 eV. By axis, it is first reached at 1.44 eV along a, 1.61 eV along b and 1.44 eV along c.", "Up to 8 eV, the mean ε₂, smoothed by 0.1 eV, has peaks of 13 at 2.7 eV and 8.6 at 5.2 eV.", "Light of 589 nm lies above the direct gap, so the index there is the real part of a complex one, which we haven't tested and which can change fast with the wavelength. The mean index doesn't rise from 656 nm to 486, where it is 4.06 and 3.99, so it has no Abbe number.", "Sunlight (AM1.5G) offers 40.1 mA/cm² above the band gap of 1.20 eV, of which a film 500 nm thick on a mirror, with no reflection at its front, absorbs 31.2 by direct transitions. With only the radiative loss of a perfect absorber with that gap, a film's efficiency would be 25.8%.", "Without the coupling, by the same functional and shift, absorption would reach 1 per μm at 1.67 eV, which is 0.33 eV above its band gap of 1.34 eV; the spread between polarisations would be 0.16 eV; at 589 nm the absorption would be 27 per μm and the index 4.15; a film's efficiency would be 22.9%."]}, "run_times": {"this_property": ["r²SCAN single point (18 atoms, 20 k-points): 22 s on 4 vCPUs (AMD EPYC).", "r²SCAN single point (18 atoms, 81 k-points): 19 s on 16 vCPUs (AMD EPYC).", "r²SCAN single point with band energies, 3 runs (18 atoms, 20 k-points): from 15 s to 23 s (both of those: bands at 28 k-points) on 16 vCPUs, summing to 56 s.", "HSE06 single point with band energies (18 atoms, 24 k-points, bands at 5 k-points): 58 s on 32 vCPUs (AMD EPYC).", "r²SCAN+SOC single point with band energies (18 atoms, 20 k-points, with a search for the band edges over many further k-points): 76 s on 16 vCPUs (AMD EPYC).", "r²SCAN+SOC single point with independent-particle optics (18 atoms, 81 k-points, 648-point k-mesh for the optics, 512 bands): 23 min on 16 vCPUs (AMD EPYC).", "r²SCAN single point with independent-particle optics (18 atoms, 81 k-points, 648-point k-mesh for the optics, 256 bands): 2.9 min on 16 vCPUs (AMD EPYC).", "r²SCAN single point with independent-particle optics (18 atoms, 24 k-points, 256 bands, k·p interpolation between the k-points): 3.6 min on 4 vCPUs (AMD EPYC).", "Together these used 8.3 vCPU-hours."]}}